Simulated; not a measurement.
{"material": "amorphous Ta₀.₉Si₀.₁O₁.₇₈N₀.₄₅ on GaN", "family": "amorphous insulators on GaN and silicon carbide", "design": {"channel": "GaN", "host": "Ta", "guest": "Si", "share": 0.1, "nitrogen": 0.2}, "what": "one periodic stack of amorphous Ta₀.₉Si₀.₁O₁.₇₈N₀.₄₅ and GaN(0001), with two interfaces", "formula": "Ga120Ta30H18N136O66Si3", "method": "Quenched from the melt with the learned potential PET-MAD, and partly relaxed in r²SCAN with the channel's inner planes held. The barriers use this stack's line-up, HSE06 edges for the channel, and dielectric-dependent PBE0 edges for the vibrating glass. The channel is two mirrored halves, whose backs are capped with hydrogen and face each other across a gap.", "check_against_measurements": {"summary": "Barriers for holes were compared with 18 photoemission values from three groups, mostly of simple oxides on GaN. A change of insulator within one group's values was 0.63 eV off, against 1.03 eV for predicting no change, but among the metal oxides alone it was hardly better than predicting no change. Barriers for electrons failed the same check (1.6 eV off, no better than no change), and oxynitrides, the interface's own dipole and the other properties are unchecked.", "properties": {"barrier for holes": {"bar": "missed, with an error in a change of 0.63 eV, where 0.5 was allowed and predicting no change gives 1.03", "least_change_taken_as_resolved": "0.65 eV"}}, "failed": {"barrier for electrons": "an error in a change of 1.63 eV, against a bar of 0.50 and 1.60 for predicting no change"}}, "known_limit": "Against 12 measured cases on GaN and SiC, ten of this method's conduction edges were within about 0.8 eV, as often high as low. MgO's was about 3 eV too low, and that of an oxide of Al and Ti 1.5 eV too high. So a change in the barrier for electrons between insulators was no better than predicting none.", "caveats": ["By our own rule, a cell is partly crystallised if its cations' strongest Bragg peak is over half a perfect crystal's. Glassy ones have 0.15 to 0.4 of it, and some lie between.", "The hybrid's gaps of these glasses can miss those of real films by about 2 eV either way. Silica's is 9.9 eV against a measured 8.9 (Afanas'ev and Stesmans, 2000), and MgO's barriers on GaN are 2.3 eV for holes and 0.1 for electrons, against a measured 1.2 and 2.8 (Supardan and colleagues, 2019)."], "against_photoemission": "This very pair wasn't compared. In the check's Ta₂O₅ on GaN, the insulator's conduction edge over the channel's valence edge is 0.78 eV above one group's measured value, and the barrier for holes is 0.44 eV above one group's measured value. Nitrogen moves the valence edge, and this design may miss by another amount.", "quench_ps": 13.8, "partly_crystallised": false, "strongest_bragg_peak_of_the_cations": 0.219, "barriers_ev": {"electrons": 0.889, "holes": 0.2}, "r2scan_gap_at_one_k_point_ev": 2.229, "largest_force_left_ev_angstrom": 0.111, "structure_from_learned_potential": {"lattice_angstrom": [[9.567, 5.524, 0.0], [-9.567, 5.524, 0.0], [0.0, 0.0, 45.551]], "sites_fractional": [["Ga", 0.9997, 0.497, 0.616], ["Ga", 0.162, 0.8314, 0.6146], ["Ga", 0.9994, 0.9985, 0.6164], ["Ga", 0.1634, 0.3334, 0.6126], ["Ga", 0.3309, 0.6712, 0.6146], ["Ga", 0.3314, 0.1666, 0.6146], ["Ga", 0.4971, 0.5, 0.6177], ["Ga", 0.6619, 0.8314, 0.6165], ["Ga", 0.5052, 0.0016, 0.6156], ["Ga", 0.6653, 0.3296, 0.6167], ["Ga", 0.8288, 0.6677, 0.6166], ["Ga", 0.8337, 0.1688, 0.6167], ["N", 0.1624, 0.6654, 0.6007], ["N", 0.3339, 0.9992, 0.6031], ["N", 0.1636, 0.1645, 0.601], ["N", 0.3328, 0.5031, 0.602], ["N", 0.4996, 0.8341, 0.6009], ["N", 0.5004, 0.3346, 0.6024], ["N", 0.6622, 0.6649, 0.6021], ["N", 0.8312, 0.9991, 0.6036], ["N", 0.6684, 0.1669, 0.6009], ["N", 0.8319, 0.5007, 0.6037], ["N", 0.9953, 0.8314, 0.6012], ["N", 0.9965, 0.3313, 0.6004], ["Ga", 0.166, 0.6662, 0.5585], ["Ga", 0.3338, 0.9997, 0.5592], ["Ga", 0.1658, 0.1656, 0.5585], ["Ga", 0.3343, 0.5011, 0.559], ["Ga", 0.5004, 0.8336, 0.5586], ["Ga", 0.5008, 0.3342, 0.5594], ["Ga", 0.666, 0.6664, 0.5593], ["Ga", 0.833, 0.0, 0.5598], ["Ga", 0.6673, 0.1668, 0.5588], ["Ga", 0.8333, 0.5003, 0.5598], ["Ga", 0.9989, 0.8328, 0.5588], ["Ga", 0.9988, 0.3329, 0.5583], ["N", 0.0, 0.5, 0.5449], ["N", 0.1667, 0.8333, 0.5449], ["N", 0.0, 0.0, 0.5449], ["N", 0.1667, 0.3333, 0.5449], ["N", 0.3333, 0.6667, 0.5449], ["N", 0.3333, 0.1667, 0.5449], ["N", 0.5, 0.5, 0.5449], ["N", 0.6667, 0.8333, 0.5449], ["N", 0.5, 0.0, 0.5449], ["N", 0.6667, 0.3333, 0.5449], ["N", 0.8333, 0.6667, 0.5449], ["N", 0.8333, 0.1667, 0.5449], ["Ga", 0.0, 0.5, 0.5019], ["Ga", 0.1667, 0.8333, 0.5019], ["Ga", 0.0, 0.0, 0.5019], ["Ga", 0.1667, 0.3333, 0.5019], ["Ga", 0.3333, 0.6667, 0.5019], ["Ga", 0.3333, 0.1667, 0.5019], ["Ga", 0.5, 0.5, 0.5019], ["Ga", 0.6667, 0.8333, 0.5019], ["Ga", 0.5, 0.0, 0.5019], ["Ga", 0.6667, 0.3333, 0.5019], ["Ga", 0.8333, 0.6667, 0.5019], ["Ga", 0.8333, 0.1667, 0.5019], ["N", 0.1667, 0.6667, 0.4879], ["N", 0.3333, 1.0, 0.4879], ["N", 0.1667, 0.1667, 0.4879], ["N", 0.3333, 0.5, 0.4879], ["N", 0.5, 0.8333, 0.4879], ["N", 0.5, 0.3333, 0.4879], ["N", 0.6667, 0.6667, 0.4879], ["N", 0.8333, 1.0, 0.4879], ["N", 0.6667, 0.1667, 0.4879], ["N", 0.8333, 0.5, 0.4879], ["N", 0.0, 0.8333, 0.4879], ["N", 1.0, 0.3333, 0.4879], ["Ga", 0.1667, 0.6667, 0.4449], ["Ga", 0.3333, 1.0, 0.4449], ["Ga", 0.1667, 0.1667, 0.4449], ["Ga", 0.3333, 0.5, 0.4449], ["Ga", 0.5, 0.8333, 0.4449], ["Ga", 0.5, 0.3333, 0.4449], ["Ga", 0.6667, 0.6667, 0.4449], ["Ga", 0.8333, 1.0, 0.4449], ["Ga", 0.6667, 0.1667, 0.4449], ["Ga", 0.8333, 0.5, 0.4449], ["Ga", 0.0, 0.8333, 0.4449], ["Ga", 1.0, 0.3333, 0.4449], ["N", 0.0, 0.5, 0.4309], ["N", 0.1667, 0.8333, 0.4309], ["N", 0.0, 0.0, 0.4309], ["N", 0.1667, 0.3333, 0.4309], ["N", 0.3333, 0.6667, 0.4309], ["N", 0.3333, 0.1667, 0.4309], ["N", 0.5, 0.5, 0.4309], ["N", 0.6667, 0.8333, 0.4309], ["N", 0.5, 0.0, 0.4309], ["N", 0.6667, 0.3333, 0.4309], ["N", 0.8333, 0.6667, 0.4309], ["N", 0.8333, 0.1667, 0.4309], ["Ga", 0.0, 0.5, 0.3879], ["Ga", 0.1667, 0.8333, 0.3879], ["Ga", 0.0, 0.0, 0.3879], ["Ga", 0.1667, 0.3333, 0.3879], ["Ga", 0.3333, 0.6667, 0.3879], ["Ga", 0.3333, 0.1667, 0.3879], ["Ga", 0.5, 0.5, 0.3879], ["Ga", 0.6667, 0.8333, 0.3879], ["Ga", 0.5, 0.0, 0.3879], ["Ga", 0.6667, 0.3333, 0.3879], ["Ga", 0.8333, 0.6667, 0.3879], ["Ga", 0.8333, 0.1667, 0.3879], ["N", 0.1667, 0.6667, 0.3738], ["N", 0.3333, 1.0, 0.3738], ["N", 0.1667, 0.1667, 0.3738], ["N", 0.3333, 0.5, 0.3738], ["N", 0.5, 0.8333, 0.3738], ["N", 0.5, 0.3333, 0.3738], ["N", 0.6667, 0.6667, 0.3738], ["N", 0.8333, 1.0, 0.3738], ["N", 0.6667, 0.1667, 0.3738], ["N", 0.8333, 0.5, 0.3738], ["N", 0.0, 0.8333, 0.3738], ["N", 1.0, 0.3333, 0.3738], ["H", 0.3333, 1.0, 0.3514], ["H", 0.1667, 0.1667, 0.3514], ["H", 0.3333, 0.5, 0.3514], ["H", 0.5, 0.8333, 0.3514], ["H", 0.6667, 0.6667, 0.3514], ["H", 0.6667, 0.1667, 0.3514], ["H", 0.8333, 0.5, 0.3514], ["H", 0.0, 0.8333, 0.3514], ["H", 1.0, 0.3333, 0.3514], ["Ga", 0.9993, 0.5013, 0.0002], ["Ga", 0.1694, 0.8365, 0.0], ["Ga", 0.0029, 0.0043, 0.0027], ["Ga", 0.171, 0.3391, 0.0024], ["Ga", 0.3383, 0.6711, 0.9957], ["Ga", 0.3359, 0.1696, 0.9992], ["Ga", 0.5043, 0.5046, 0.9982], ["Ga", 0.6696, 0.8372, 0.0008], ["Ga", 0.5019, 0.0061, 0.9972], ["Ga", 0.6704, 0.3383, 0.0005], ["Ga", 0.8361, 0.6686, 0.004], ["Ga", 0.8346, 0.1689, 0.0026], ["N", 0.1704, 0.6681, 0.0119], ["N", 0.3371, 0.0032, 0.0138], ["N", 0.1722, 0.1725, 0.0147], ["N", 0.3395, 0.5082, 0.0129], ["N", 0.5, 0.8373, 0.0123], ["N", 0.5016, 0.3377, 0.0134], ["N", 0.6676, 0.6704, 0.0142], ["N", 0.8356, 0.0028, 0.0151], ["N", 0.6673, 0.1691, 0.0141], ["N", 0.8352, 0.4999, 0.0155], ["N", 0.0037, 0.8369, 0.0153], ["N", 0.0011, 0.3355, 0.0152], ["Ga", 0.168, 0.6669, 0.056], ["Ga", 0.3346, 0.0007, 0.0565], ["Ga", 0.1683, 0.1678, 0.0574], ["Ga", 0.3353, 0.5026, 0.0563], ["Ga", 0.499, 0.8339, 0.0559], ["Ga", 0.4999, 0.3341, 0.0565], ["Ga", 0.6658, 0.6668, 0.0571], ["Ga", 0.8334, 0.0001, 0.0577], ["Ga", 0.6658, 0.1664, 0.0569], ["Ga", 0.8335, 0.4988, 0.0578], ["Ga", 0.0013, 0.8339, 0.0578], ["Ga", 0.0, 0.3337, 0.0576], ["N", 0.0, 0.5, 0.0711], ["N", 0.1667, 0.8333, 0.0711], ["N", 0.0, 0.0, 0.0711], ["N", 0.1667, 0.3333, 0.0711], ["N", 0.3333, 0.6667, 0.0711], ["N", 0.3333, 0.1667, 0.0711], ["N", 0.5, 0.5, 0.0711], ["N", 0.6667, 0.8333, 0.0711], ["N", 0.5, 0.0, 0.0711], ["N", 0.6667, 0.3333, 0.0711], ["N", 0.8333, 0.6667, 0.0711], ["N", 0.8333, 0.1667, 0.0711], ["Ga", 0.0, 0.5, 0.114], ["Ga", 0.1667, 0.8333, 0.114], ["Ga", 0.0, 0.0, 0.114], ["Ga", 0.1667, 0.3333, 0.114], ["Ga", 0.3333, 0.6667, 0.114], ["Ga", 0.3333, 0.1667, 0.114], ["Ga", 0.5, 0.5, 0.114], ["Ga", 0.6667, 0.8333, 0.114], ["Ga", 0.5, 0.0, 0.114], ["Ga", 0.6667, 0.3333, 0.114], ["Ga", 0.8333, 0.6667, 0.114], ["Ga", 0.8333, 0.1667, 0.114], ["N", 0.1667, 0.6667, 0.1281], ["N", 0.3333, 1.0, 0.1281], ["N", 0.1667, 0.1667, 0.1281], ["N", 0.3333, 0.5, 0.1281], ["N", 0.5, 0.8333, 0.1281], ["N", 0.5, 0.3333, 0.1281], ["N", 0.6667, 0.6667, 0.1281], ["N", 0.8333, 1.0, 0.1281], ["N", 0.6667, 0.1667, 0.1281], ["N", 0.8333, 0.5, 0.1281], ["N", 0.0, 0.8333, 0.1281], ["N", 1.0, 0.3333, 0.1281], ["Ga", 0.1667, 0.6667, 0.1711], ["Ga", 0.3333, 1.0, 0.1711], ["Ga", 0.1667, 0.1667, 0.1711], ["Ga", 0.3333, 0.5, 0.1711], ["Ga", 0.5, 0.8333, 0.1711], ["Ga", 0.5, 0.3333, 0.1711], ["Ga", 0.6667, 0.6667, 0.1711], ["Ga", 0.8333, 1.0, 0.1711], ["Ga", 0.6667, 0.1667, 0.1711], ["Ga", 0.8333, 0.5, 0.1711], ["Ga", 0.0, 0.8333, 0.1711], ["Ga", 1.0, 0.3333, 0.1711], ["N", 0.0, 0.5, 0.1851], ["N", 0.1667, 0.8333, 0.1851], ["N", 0.0, 0.0, 0.1851], ["N", 0.1667, 0.3333, 0.1851], ["N", 0.3333, 0.6667, 0.1851], ["N", 0.3333, 0.1667, 0.1851], ["N", 0.5, 0.5, 0.1851], ["N", 0.6667, 0.8333, 0.1851], ["N", 0.5, 0.0, 0.1851], ["N", 0.6667, 0.3333, 0.1851], ["N", 0.8333, 0.6667, 0.1851], ["N", 0.8333, 0.1667, 0.1851], ["Ga", 0.0, 0.5, 0.2281], ["Ga", 0.1667, 0.8333, 0.2281], ["Ga", 0.0, 0.0, 0.2281], ["Ga", 0.1667, 0.3333, 0.2281], ["Ga", 0.3333, 0.6667, 0.2281], ["Ga", 0.3333, 0.1667, 0.2281], ["Ga", 0.5, 0.5, 0.2281], ["Ga", 0.6667, 0.8333, 0.2281], ["Ga", 0.5, 0.0, 0.2281], ["Ga", 0.6667, 0.3333, 0.2281], ["Ga", 0.8333, 0.6667, 0.2281], ["Ga", 0.8333, 0.1667, 0.2281], ["N", 0.1667, 0.6667, 0.2421], ["N", 0.3333, 1.0, 0.2421], ["N", 0.1667, 0.1667, 0.2421], ["N", 0.3333, 0.5, 0.2421], ["N", 0.5, 0.8333, 0.2421], ["N", 0.5, 0.3333, 0.2421], ["N", 0.6667, 0.6667, 0.2421], ["N", 0.8333, 1.0, 0.2421], ["N", 0.6667, 0.1667, 0.2421], ["N", 0.8333, 0.5, 0.2421], ["N", 0.0, 0.8333, 0.2421], ["N", 1.0, 0.3333, 0.2421], ["H", 0.3333, 1.0, 0.2645], ["H", 0.1667, 0.1667, 0.2645], ["H", 0.3333, 0.5, 0.2645], ["H", 0.5, 0.8333, 0.2645], ["H", 0.6667, 0.6667, 0.2645], ["H", 0.6667, 0.1667, 0.2645], ["H", 0.8333, 0.5, 0.2645], ["H", 0.0, 0.8333, 0.2645], ["H", 1.0, 0.3333, 0.2645], ["Ta", 0.9784, 0.8367, 0.684], ["O", 0.4978, 0.2113, 0.8158], ["O", 0.9799, 0.4684, 0.96], ["O", 0.2647, 0.4632, 0.7475], ["Ta", 0.3565, 0.4912, 0.86], ["O", 0.2467, 0.137, 0.7485], ["O", 0.1652, 0.7551, 0.7497], ["Ta", 0.5351, 0.1576, 0.8564], ["Ta", 0.5491, 0.9883, 0.7539], ["O", 0.2314, 0.9994, 0.7974], ["O", 0.2122, 0.7299, 0.9078], ["O", 0.5575, 0.9318, 0.7955], ["O", 0.5292, 0.342, 0.7593], ["O", 0.161, 0.327, 0.6533], ["O", 0.3607, 0.6906, 0.9536], ["N", 0.7084, 0.8604, 0.8384], ["Ta", 0.6834, 0.1781, 0.6848], ["O", 0.9942, 0.8427, 0.9171], ["O", 0.9942, 0.0883, 0.7395], ["O", 0.2885, 0.6264, 0.8705], ["O", 0.0459, 0.2024, 0.9176], ["O", 0.6231, 0.8019, 0.6568], ["O", 0.6661, 0.2902, 0.6557], ["N", 0.8183, 0.8181, 0.708], ["O", 0.9147, 0.4469, 0.7578], ["O", 0.5174, 0.1406, 0.8977], ["Ta", 0.843, 0.9034, 0.7465], ["O", 0.4294, 0.7712, 0.7535], ["Ta", 0.7169, 0.9736, 0.8741], ["O", 0.7063, 0.7713, 0.7767], ["O", 0.1919, 0.075, 0.9011], ["O", 0.9871, 0.8672, 0.7637], ["O", 0.839, 0.1704, 0.9601], ["Ta", 0.0237, 0.3394, 0.6834], ["Ta", 0.1642, 0.2592, 0.7513], ["O", 0.2534, 0.2917, 0.8636], ["Ta", 0.7045, 0.5302, 0.8699], ["O", 0.3965, 0.0302, 0.7574], ["Ta", 0.32, 0.3258, 0.6757], ["O", 0.6361, 0.0656, 0.8514], ["O", 0.6867, 0.8751, 0.9609], ["Si", 0.5169, 0.5085, 0.9235], ["N", 0.8626, 0.2568, 0.7101], ["Si", 0.2255, 0.9282, 0.8295], ["N", 0.5666, 0.8611, 0.9024], ["N", 0.6796, 0.6232, 0.907], ["O", 0.7821, 0.1145, 0.9049], ["Si", 0.5599, 0.3659, 0.7242], ["O", 0.1841, 0.4297, 0.8317], ["O", 0.6727, 0.1785, 0.7661], ["Ta", 0.1694, 0.9233, 0.7516], ["Ta", 0.1326, 0.6593, 0.679], ["Ta", 0.2346, 0.6276, 0.8228], ["N", 0.0147, 0.263, 0.779], ["Ta", 0.6674, 0.0036, 0.9385], ["O", 0.9947, 0.0284, 0.8153], ["Ta", 0.0031, 0.3292, 0.9417], ["O", 0.529, 0.4983, 0.8549], ["O", 0.123, 0.8038, 0.6545], ["N", 0.9027, 0.9622, 0.8774], ["N", 0.5323, 0.0406, 0.9547], ["O", 0.5196, 0.7031, 0.704], ["Ta", 0.3889, 0.199, 0.7836], ["O", 0.1219, 0.5135, 0.7088], ["Ta", 0.0651, 0.5843, 0.886], ["Ta", 0.0885, 0.2383, 0.8151], ["O", 0.157, 0.2901, 0.7047], ["Ta", 0.8622, 0.2718, 0.754], ["O", 0.0483, 0.4256, 0.9039], ["O", 0.6543, 0.3315, 0.9598], ["O", 0.3267, 0.7218, 0.6536], ["O", 0.5056, 0.361, 0.9132], ["N", 0.2573, 0.2678, 0.7931], ["Ta", 0.8545, 0.669, 0.9255], ["O", 0.0593, 0.5763, 0.8453], ["N", 0.482, 0.494, 0.6602], ["O", 0.5115, 0.5243, 0.9582], ["O", 0.072, 0.862, 0.8435], ["O", 0.338, 0.0361, 0.8527], ["N", 0.8835, 0.5607, 0.8953], ["O", 0.1825, 0.5887, 0.7841], ["O", 0.0037, 0.9732, 0.6562], ["O", 0.8038, 0.6867, 0.6575], ["O", 0.8063, 0.6676, 0.8429], ["Ta", 0.5055, 0.2083, 0.9368], ["O", 0.1697, 0.8566, 0.9599], ["Ta", 0.15, 0.9952, 0.9406], ["O", 0.3178, 0.1838, 0.6547], ["N", 0.4, 0.5397, 0.9042], ["Ta", 0.3769, 0.7028, 0.9131], ["O", 0.6469, 0.5265, 0.7124], ["O", 0.5514, 0.0061, 0.6553], ["N", 0.033, 0.4881, 0.6565], ["O", 0.7332, 0.9911, 0.7496], ["O", 0.6213, 0.2715, 0.7117], ["Ta", 0.2499, 0.6304, 0.7443], ["Ta", 0.5884, 0.7879, 0.8052], ["O", 0.1282, 0.9351, 0.711], ["O", 0.275, 0.8154, 0.8234], ["N", 0.5705, 0.9967, 0.7093], ["Ta", 0.0836, 0.148, 0.8838], ["O", 0.989, 0.2001, 0.853], ["O", 0.9857, 0.6681, 0.6969], ["O", 0.1571, 0.3622, 0.9624], ["O", 0.8375, 0.644, 0.9649], ["N", 0.3343, 0.1515, 0.9569], ["N", 0.4222, 0.6385, 0.823], ["O", 0.4062, 0.3149, 0.7101], ["Ta", 0.9019, 0.8763, 0.8415], ["O", 0.3051, 0.7605, 0.7046], ["Ta", 0.6429, 0.654, 0.6845], ["Ta", 0.4858, 0.8355, 0.6827], ["O", 0.8532, 0.1943, 0.6576], ["O", 0.0252, 0.0197, 0.9627], ["O", 0.6711, 0.3516, 0.8586]]}, "structure_after_r2scan": {"lattice_angstrom": [[9.567, 5.524, 0.0], [-9.567, 5.524, 0.0], [0.0, 0.0, 45.551]], "sites_fractional": [["Ga", 0.001, 0.4972, 0.616], ["Ga", 0.1631, 0.8307, 0.6149], ["Ga", 0.001, 0.9979, 0.617], ["Ga", 0.1644, 0.3332, 0.6125], ["Ga", 0.3321, 0.6713, 0.6146], ["Ga", 0.3331, 0.1666, 0.6147], ["Ga", 0.4981, 0.4994, 0.6178], ["Ga", 0.6633, 0.8306, 0.6167], ["Ga", 0.5064, 0.0011, 0.6158], ["Ga", 0.6663, 0.3291, 0.6167], ["Ga", 0.8299, 0.6674, 0.6167], ["Ga", 0.8343, 0.1679, 0.6169], ["N", 0.1638, 0.6656, 0.6007], ["N", 0.3351, 0.9989, 0.6033], ["N", 0.1649, 0.1641, 0.6012], ["N", 0.3339, 0.5031, 0.602], ["N", 0.5013, 0.834, 0.601], ["N", 0.5016, 0.3342, 0.6024], ["N", 0.6634, 0.6645, 0.6023], ["N", 0.8327, 0.9987, 0.6038], ["N", 0.6696, 0.1663, 0.6011], ["N", 0.8329, 0.5004, 0.6037], ["N", 0.9967, 0.831, 0.6015], ["N", 0.9972, 0.3309, 0.6006], ["Ga", 0.1661, 0.6662, 0.5585], ["Ga", 0.334, 0.9997, 0.5594], ["Ga", 0.1659, 0.1655, 0.5586], ["Ga", 0.3345, 0.5012, 0.559], ["Ga", 0.5006, 0.8337, 0.5587], ["Ga", 0.5009, 0.3343, 0.5594], ["Ga", 0.666, 0.6663, 0.5594], ["Ga", 0.8332, 0.0, 0.56], ["Ga", 0.6674, 0.1668, 0.5589], ["Ga", 0.8333, 0.5004, 0.5599], ["Ga", 0.999, 0.8329, 0.559], ["Ga", 0.9988, 0.3329, 0.5584], ["N", 0.0, 0.5, 0.5449], ["N", 0.1667, 0.8333, 0.5449], ["N", 0.0, 0.0, 0.5449], ["N", 0.1667, 0.3333, 0.5449], ["N", 0.3333, 0.6667, 0.5449], ["N", 0.3333, 0.1667, 0.5449], ["N", 0.5, 0.5, 0.5449], ["N", 0.6667, 0.8333, 0.5449], ["N", 0.5, 0.0, 0.5449], ["N", 0.6667, 0.3333, 0.5449], ["N", 0.8333, 0.6667, 0.5449], ["N", 0.8333, 0.1667, 0.5449], ["Ga", 0.0, 0.5, 0.5019], ["Ga", 0.1667, 0.8333, 0.5019], ["Ga", 0.0, 0.0, 0.5019], ["Ga", 0.1667, 0.3333, 0.5019], ["Ga", 0.3333, 0.6667, 0.5019], ["Ga", 0.3333, 0.1667, 0.5019], ["Ga", 0.5, 0.5, 0.5019], ["Ga", 0.6667, 0.8333, 0.5019], ["Ga", 0.5, 0.0, 0.5019], ["Ga", 0.6667, 0.3333, 0.5019], ["Ga", 0.8333, 0.6667, 0.5019], ["Ga", 0.8333, 0.1667, 0.5019], ["N", 0.1667, 0.6667, 0.4879], ["N", 0.3333, 1.0, 0.4879], ["N", 0.1667, 0.1667, 0.4879], ["N", 0.3333, 0.5, 0.4879], ["N", 0.5, 0.8333, 0.4879], ["N", 0.5, 0.3333, 0.4879], ["N", 0.6667, 0.6667, 0.4879], ["N", 0.8333, 1.0, 0.4879], ["N", 0.6667, 0.1667, 0.4879], ["N", 0.8333, 0.5, 0.4879], ["N", 0.0, 0.8333, 0.4879], ["N", 1.0, 0.3333, 0.4879], ["Ga", 0.1667, 0.6667, 0.4449], ["Ga", 0.3333, 1.0, 0.4449], ["Ga", 0.1667, 0.1667, 0.4449], ["Ga", 0.3333, 0.5, 0.4449], ["Ga", 0.5, 0.8333, 0.4449], ["Ga", 0.5, 0.3333, 0.4449], ["Ga", 0.6667, 0.6667, 0.4449], ["Ga", 0.8333, 1.0, 0.4449], ["Ga", 0.6667, 0.1667, 0.4449], ["Ga", 0.8333, 0.5, 0.4449], ["Ga", 0.0, 0.8333, 0.4449], ["Ga", 1.0, 0.3333, 0.4449], ["N", 0.0, 0.5, 0.4309], ["N", 0.1667, 0.8333, 0.4309], ["N", 0.0, 0.0, 0.4309], ["N", 0.1667, 0.3333, 0.4309], ["N", 0.3333, 0.6667, 0.4309], ["N", 0.3333, 0.1667, 0.4309], ["N", 0.5, 0.5, 0.4309], ["N", 0.6667, 0.8333, 0.4309], ["N", 0.5, 0.0, 0.4309], ["N", 0.6667, 0.3333, 0.4309], ["N", 0.8333, 0.6667, 0.4309], ["N", 0.8333, 0.1667, 0.4309], ["Ga", 0.0, 0.5, 0.3879], ["Ga", 0.1667, 0.8333, 0.3879], ["Ga", 0.0, 0.0, 0.3879], ["Ga", 0.1667, 0.3333, 0.3879], ["Ga", 0.3333, 0.6667, 0.3879], ["Ga", 0.3333, 0.1667, 0.3879], ["Ga", 0.5, 0.5, 0.3879], ["Ga", 0.6667, 0.8333, 0.3879], ["Ga", 0.5, 0.0, 0.3879], ["Ga", 0.6667, 0.3333, 0.3879], ["Ga", 0.8333, 0.6667, 0.3879], ["Ga", 0.8333, 0.1667, 0.3879], ["N", 0.1667, 0.6667, 0.3738], ["N", 0.3333, 1.0, 0.3738], ["N", 0.1667, 0.1667, 0.3738], ["N", 0.3333, 0.5, 0.3738], ["N", 0.5, 0.8333, 0.3738], ["N", 0.5, 0.3333, 0.3738], ["N", 0.6667, 0.6667, 0.3738], ["N", 0.8333, 1.0, 0.3738], ["N", 0.6667, 0.1667, 0.3738], ["N", 0.8333, 0.5, 0.3738], ["N", 0.0, 0.8333, 0.3738], ["N", 1.0, 0.3333, 0.3738], ["H", 0.3333, 1.0, 0.3514], ["H", 0.1667, 0.1667, 0.3514], ["H", 0.3333, 0.5, 0.3514], ["H", 0.5, 0.8333, 0.3514], ["H", 0.6667, 0.6667, 0.3514], ["H", 0.6667, 0.1667, 0.3514], ["H", 0.8333, 0.5, 0.3514], ["H", 0.0, 0.8333, 0.3514], ["H", 1.0, 0.3333, 0.3514], ["Ga", 0.9968, 0.4967, 0.9994], ["Ga", 0.1657, 0.8338, 0.9994], ["Ga", 0.002, 0.0039, 0.0035], ["Ga", 0.1685, 0.3358, 0.0017], ["Ga", 0.3368, 0.6687, 0.9955], ["Ga", 0.3337, 0.1663, 0.9994], ["Ga", 0.5018, 0.5019, 0.9979], ["Ga", 0.6681, 0.8348, 0.001], ["Ga", 0.5007, 0.0028, 0.9972], ["Ga", 0.6678, 0.3353, 0.0003], ["Ga", 0.8339, 0.6648, 0.0031], ["Ga", 0.8328, 0.1663, 0.0024], ["N", 0.1679, 0.6656, 0.0114], ["N", 0.3344, 0.9987, 0.0136], ["N", 0.1723, 0.1719, 0.0153], ["N", 0.3369, 0.5055, 0.0127], ["N", 0.4985, 0.8344, 0.0125], ["N", 0.4999, 0.3355, 0.0135], ["N", 0.6661, 0.6673, 0.014], ["N", 0.8335, 0.0007, 0.0155], ["N", 0.6658, 0.167, 0.0141], ["N", 0.8339, 0.4969, 0.0154], ["N", 0.0005, 0.834, 0.015], ["N", 0.9997, 0.3327, 0.0152], ["Ga", 0.1675, 0.6665, 0.0556], ["Ga", 0.3341, 0.9999, 0.0564], ["Ga", 0.1686, 0.1683, 0.0576], ["Ga", 0.3347, 0.502, 0.056], ["Ga", 0.4987, 0.8336, 0.0559], ["Ga", 0.4997, 0.3339, 0.0564], ["Ga", 0.6658, 0.6664, 0.0569], ["Ga", 0.833, 1.0, 0.0578], ["Ga", 0.6657, 0.1663, 0.0568], ["Ga", 0.8334, 0.4985, 0.0575], ["Ga", 0.0006, 0.8333, 0.0575], ["Ga", 0.9999, 0.3335, 0.0575], ["N", 0.0, 0.5, 0.0711], ["N", 0.1667, 0.8333, 0.0711], ["N", 0.0, 0.0, 0.0711], ["N", 0.1667, 0.3333, 0.0711], ["N", 0.3333, 0.6667, 0.0711], ["N", 0.3333, 0.1667, 0.0711], ["N", 0.5, 0.5, 0.0711], ["N", 0.6667, 0.8333, 0.0711], ["N", 0.5, 0.0, 0.0711], ["N", 0.6667, 0.3333, 0.0711], ["N", 0.8333, 0.6667, 0.0711], ["N", 0.8333, 0.1667, 0.0711], ["Ga", 0.0, 0.5, 0.114], ["Ga", 0.1667, 0.8333, 0.114], ["Ga", 0.0, 0.0, 0.114], ["Ga", 0.1667, 0.3333, 0.114], ["Ga", 0.3333, 0.6667, 0.114], ["Ga", 0.3333, 0.1667, 0.114], ["Ga", 0.5, 0.5, 0.114], ["Ga", 0.6667, 0.8333, 0.114], ["Ga", 0.5, 0.0, 0.114], ["Ga", 0.6667, 0.3333, 0.114], ["Ga", 0.8333, 0.6667, 0.114], ["Ga", 0.8333, 0.1667, 0.114], ["N", 0.1667, 0.6667, 0.1281], ["N", 0.3333, 1.0, 0.1281], ["N", 0.1667, 0.1667, 0.1281], ["N", 0.3333, 0.5, 0.1281], ["N", 0.5, 0.8333, 0.1281], ["N", 0.5, 0.3333, 0.1281], ["N", 0.6667, 0.6667, 0.1281], ["N", 0.8333, 1.0, 0.1281], ["N", 0.6667, 0.1667, 0.1281], ["N", 0.8333, 0.5, 0.1281], ["N", 0.0, 0.8333, 0.1281], ["N", 1.0, 0.3333, 0.1281], ["Ga", 0.1667, 0.6667, 0.1711], ["Ga", 0.3333, 1.0, 0.1711], ["Ga", 0.1667, 0.1667, 0.1711], ["Ga", 0.3333, 0.5, 0.1711], ["Ga", 0.5, 0.8333, 0.1711], ["Ga", 0.5, 0.3333, 0.1711], ["Ga", 0.6667, 0.6667, 0.1711], ["Ga", 0.8333, 1.0, 0.1711], ["Ga", 0.6667, 0.1667, 0.1711], ["Ga", 0.8333, 0.5, 0.1711], ["Ga", 0.0, 0.8333, 0.1711], ["Ga", 1.0, 0.3333, 0.1711], ["N", 0.0, 0.5, 0.1851], ["N", 0.1667, 0.8333, 0.1851], ["N", 0.0, 0.0, 0.1851], ["N", 0.1667, 0.3333, 0.1851], ["N", 0.3333, 0.6667, 0.1851], ["N", 0.3333, 0.1667, 0.1851], ["N", 0.5, 0.5, 0.1851], ["N", 0.6667, 0.8333, 0.1851], ["N", 0.5, 0.0, 0.1851], ["N", 0.6667, 0.3333, 0.1851], ["N", 0.8333, 0.6667, 0.1851], ["N", 0.8333, 0.1667, 0.1851], ["Ga", 0.0, 0.5, 0.2281], ["Ga", 0.1667, 0.8333, 0.2281], ["Ga", 0.0, 0.0, 0.2281], ["Ga", 0.1667, 0.3333, 0.2281], ["Ga", 0.3333, 0.6667, 0.2281], ["Ga", 0.3333, 0.1667, 0.2281], ["Ga", 0.5, 0.5, 0.2281], ["Ga", 0.6667, 0.8333, 0.2281], ["Ga", 0.5, 0.0, 0.2281], ["Ga", 0.6667, 0.3333, 0.2281], ["Ga", 0.8333, 0.6667, 0.2281], ["Ga", 0.8333, 0.1667, 0.2281], ["N", 0.1667, 0.6667, 0.2421], ["N", 0.3333, 1.0, 0.2421], ["N", 0.1667, 0.1667, 0.2421], ["N", 0.3333, 0.5, 0.2421], ["N", 0.5, 0.8333, 0.2421], ["N", 0.5, 0.3333, 0.2421], ["N", 0.6667, 0.6667, 0.2421], ["N", 0.8333, 1.0, 0.2421], ["N", 0.6667, 0.1667, 0.2421], ["N", 0.8333, 0.5, 0.2421], ["N", 0.0, 0.8333, 0.2421], ["N", 1.0, 0.3333, 0.2421], ["H", 0.3333, 1.0, 0.2645], ["H", 0.1667, 0.1667, 0.2645], ["H", 0.3333, 0.5, 0.2645], ["H", 0.5, 0.8333, 0.2645], ["H", 0.6667, 0.6667, 0.2645], ["H", 0.6667, 0.1667, 0.2645], ["H", 0.8333, 0.5, 0.2645], ["H", 0.0, 0.8333, 0.2645], ["H", 1.0, 0.3333, 0.2645], ["Ta", 0.9829, 0.834, 0.6841], ["O", 0.494, 0.2136, 0.8173], ["O", 0.9745, 0.4534, 0.9598], ["O", 0.274, 0.4587, 0.7457], ["Ta", 0.3543, 0.4847, 0.8597], ["O", 0.2478, 0.1303, 0.7487], ["O", 0.175, 0.7519, 0.7496], ["Ta", 0.536, 0.1539, 0.8568], ["Ta", 0.5539, 0.9856, 0.7544], ["O", 0.2357, 0.9965, 0.7971], ["O", 0.2088, 0.7222, 0.9075], ["O", 0.5514, 0.9305, 0.7965], ["O", 0.5271, 0.3371, 0.7592], ["O", 0.1623, 0.3269, 0.6532], ["O", 0.3595, 0.6864, 0.9536], ["N", 0.694, 0.8509, 0.8377], ["Ta", 0.6785, 0.1752, 0.6849], ["O", 0.9542, 0.8556, 0.9218], ["O", 0.9943, 0.0762, 0.7393], ["O", 0.2789, 0.6147, 0.8702], ["O", 0.0537, 0.1987, 0.9156], ["O", 0.6268, 0.7998, 0.657], ["O", 0.6689, 0.2907, 0.6556], ["N", 0.8211, 0.8088, 0.7087], ["O", 0.9034, 0.4481, 0.7594], ["O", 0.5166, 0.1331, 0.898], ["Ta", 0.8446, 0.8922, 0.7479], ["O", 0.4377, 0.7642, 0.7555], ["Ta", 0.7125, 0.9647, 0.8735], ["O", 0.7108, 0.7623, 0.7784], ["O", 0.1856, 0.0534, 0.9006], ["O", 0.9903, 0.8553, 0.7641], ["O", 0.8343, 0.1602, 0.9604], ["Ta", 0.0194, 0.3364, 0.683], ["Ta", 0.1646, 0.2497, 0.7485], ["O", 0.2618, 0.2867, 0.8651], ["Ta", 0.71, 0.5336, 0.8683], ["O", 0.4003, 0.0265, 0.7577], ["Ta", 0.3191, 0.3253, 0.6751], ["O", 0.6451, 0.0712, 0.8517], ["O", 0.685, 0.8683, 0.961], ["Si", 0.5086, 0.4976, 0.9233], ["N", 0.8565, 0.2615, 0.7098], ["Si", 0.2223, 0.9225, 0.8291], ["N", 0.5614, 0.8541, 0.9024], ["N", 0.6718, 0.6064, 0.9068], ["O", 0.7831, 0.1034, 0.9053], ["Si", 0.5495, 0.3588, 0.724], ["O", 0.1851, 0.4195, 0.8311], ["O", 0.677, 0.1739, 0.7669], ["Ta", 0.1732, 0.9162, 0.7514], ["Ta", 0.1373, 0.6574, 0.6795], ["Ta", 0.2242, 0.6132, 0.8217], ["N", 0.0215, 0.2681, 0.7755], ["Ta", 0.6621, 0.9927, 0.9381], ["O", 0.9714, 0.0226, 0.8099], ["Ta", 0.9952, 0.3144, 0.9406], ["O", 0.5318, 0.5033, 0.8549], ["O", 0.1266, 0.8018, 0.6549], ["N", 0.896, 0.9551, 0.8742], ["N", 0.529, 0.0318, 0.9549], ["O", 0.5267, 0.703, 0.7046], ["Ta", 0.3895, 0.1939, 0.784], ["O", 0.1189, 0.5071, 0.7092], ["Ta", 0.0636, 0.5764, 0.8848], ["Ta", 0.0856, 0.2328, 0.812], ["O", 0.146, 0.2812, 0.7042], ["Ta", 0.8636, 0.2784, 0.7535], ["O", 0.028, 0.4125, 0.9033], ["O", 0.6448, 0.3204, 0.9599], ["O", 0.3292, 0.7219, 0.6536], ["O", 0.4866, 0.345, 0.9145], ["N", 0.2543, 0.259, 0.793], ["Ta", 0.8484, 0.6687, 0.9256], ["O", 0.0485, 0.5542, 0.8442], ["N", 0.4828, 0.4913, 0.6603], ["O", 0.506, 0.5182, 0.958], ["O", 0.0718, 0.8799, 0.8426], ["O", 0.3429, 0.018, 0.8523], ["N", 0.8952, 0.5827, 0.8932], ["O", 0.1788, 0.5737, 0.7826], ["O", 0.0068, 0.9722, 0.6567], ["O", 0.807, 0.6849, 0.6577], ["O", 0.8072, 0.666, 0.8399], ["Ta", 0.497, 0.1985, 0.9368], ["O", 0.1481, 0.8464, 0.9592], ["Ta", 0.1381, 0.9925, 0.9407], ["O", 0.3227, 0.1848, 0.655], ["N", 0.395, 0.5334, 0.9039], ["Ta", 0.372, 0.696, 0.9128], ["O", 0.6438, 0.5185, 0.7122], ["O", 0.5529, 0.0046, 0.6555], ["N", 0.0366, 0.4882, 0.6565], ["O", 0.7315, 0.9775, 0.7511], ["O", 0.6007, 0.2561, 0.7109], ["Ta", 0.2593, 0.6237, 0.7441], ["Ta", 0.5795, 0.7815, 0.8034], ["O", 0.134, 0.9312, 0.7108], ["O", 0.2494, 0.7951, 0.8223], ["N", 0.5718, 0.9915, 0.7095], ["Ta", 0.0863, 0.1375, 0.882], ["O", 0.0008, 0.1952, 0.8515], ["O", 0.989, 0.665, 0.6971], ["O", 0.1497, 0.3498, 0.9618], ["O", 0.8273, 0.6243, 0.9645], ["N", 0.327, 0.1395, 0.9578], ["N", 0.4167, 0.6365, 0.8228], ["O", 0.3942, 0.3171, 0.7117], ["Ta", 0.8905, 0.8722, 0.8373], ["O", 0.3109, 0.7497, 0.7052], ["Ta", 0.6487, 0.653, 0.6852], ["Ta", 0.4905, 0.8322, 0.6826], ["O", 0.8541, 0.192, 0.6581], ["O", 0.0311, 0.0369, 0.9643], ["O", 0.6706, 0.3506, 0.8605]]}, "definitions": "The barrier for holes is the channel's valence edge less the insulator's, and that for electrons is the insulator's conduction edge less the channel's. By our own rule, the glass's valence edge passes over one filled level for every 20 anions, which in oxides usually puts it 0.2 to 0.7 eV under the highest, and with nitrogen can put it further. Its conduction edge passes over up to as many empty levels that are spread over fewer than ten atoms.", "run_times": ["r²SCAN and HSE06 on the channel's crystal (4 atoms): 11 s on 16 vCPUs (Intel Xeon).", "melt, quench and vibrations of the glass with PET-MAD, 6 runs (100 atoms): 990 to 1,736 s each on 4 vCPUs (AMD EPYC, Intel Xeon).", "r²SCAN relaxation of the glass in the DFT code, 6 runs (100 atoms): 246 to 789 s each on 16 vCPUs (Intel Xeon).", "levels of the glass in the DFT code, once with HSE06 and twice with dielectric-dependent PBE0, 6 runs (100 atoms): 361 to 984 s each on 16 vCPUs (Intel Xeon).", "melt and quench of the insulator on the channel with PET-MAD, 10 runs (283 atoms): 893 to 1,478 s each on 16 vCPUs (AMD EPYC, Intel Xeon).", "r²SCAN relaxation of the stack in the DFT code, 10 runs (373 atoms): 427 to 1,465 s each on 16 vCPUs (Intel Xeon)."]}